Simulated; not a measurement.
{"formula": "CaSe", "space_group": "Fm-3m", "property": "an insulator's gap by GW with its levels iterated, and r²SCAN's screening held", "method": {"name": "evGW₀, starting from the crystal as relaxed in r²SCAN+rVV10", "program": "VASP 6.6.1; our DFT code", "as_run": ["evGW₀, by VASP on top of our DFT code's G₀W₀, on the structure that r²SCAN+rVV10 relaxed in our DFT code, without spin–orbit coupling or phonons. The levels in G are iterated, while the orbitals and the screening stay r²SCAN's."], "by_quantity": ["band gap, least direct gap: evGW₀"], "in_general": "The quasiparticle levels are put back into the Green's function until they reproduce themselves, while the orbitals and the screening stay r²SCAN's. That suits s and p semiconductors, and fails where r²SCAN's bands are poor. Spin–orbit coupling and phonons are left out. On nine simple solids it missed measured gaps, with phonons' effect removed, by 0.1 eV on average and 0.4 at worst. Our DFT code calculates the first step and VASP the further cycles. Our own scripts extrapolate the first step in plane waves and k-points, add the cycles' change, and interpolate onto denser bands."}, "notes": ["evGW₀, by VASP on top of our DFT code's G₀W₀, on the structure that r²SCAN+rVV10 relaxed in our DFT code, without spin–orbit coupling or phonons. The levels in G are iterated, while the orbitals and the screening stay r²SCAN's.", "Convergence: the first step is our DFT code's, extrapolated in its k-mesh and basis. What the cycles add to it is VASP's, on 64 k-points with the screening cut off at 100 eV. The numerical error is about ±0.08 eV, its largest part from the first step's extrapolations."], "structure": {"cell": {"a": 5.909}, "sites": [["Ca", "4a", 0, 0, 0], ["Se", "4b", 0.5, 0.5, 0.5]], "relaxed_in": "r²SCAN+rVV10", "starting_structure": "a measured one from the Crystallography Open Database"}, "values": {"band_gap_by_evGW₀_in_eV": 4.27, "least_direct_gap_by_evGW₀_in_eV": 5.25}, "notes_on_the_results": {"notes": ["Band gap by evGW₀: 4.27 eV, indirect, from Γ to X. The least direct gap is 5.25 eV, at Γ.", "Between the two edge states r²SCAN gives a gap of 2.49 eV, one step of GW from it gives 4.00 and evGW₀ gives 4.27.", "One step keeps only the share Z of the correction, 0.79 at the top and 0.81 at the bottom, and iterating the levels restores part of the rest."], "on_the_method": {"caveats": ["The numerical error is about ±0.08 eV, its largest part from the first step's extrapolations."], "uncertainty_of_the_calculation": {"band gap": "0.08 eV"}}}, "run_times": {"this_calculation": ["Our DFT code, G₀W₀@r²SCAN quasiparticle energies with their ground state, 6 runs (2 atoms): from 2 s (2×2×2 k-mesh, 130 bands, 100 eV screening cutoff) to 3.7 min (2×2×2 k-mesh, 1,734 bands, 600 eV screening cutoff) on 4 vCPUs (Intel Xeon), summing to 5.7 min."]}}